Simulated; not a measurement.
{"formula": "FeAlO(PO4)", "space_group": "P2_1/c", "property": "magnetic ground state among collinear orders", "method": {"name": "r²SCAN+U (U = 2.5 eV on Fe)", "program": "dft", "known_error": "On oxides and halides with a U in our tests, it told rightly whether a magnet has a net moment or is an antiferromagnet in 158 of 184, missed measured ordered moments by 0.3 μB on average, and gave an order to 10 of 11 that really have none."}, "notes": ["The moments are spins alone, and a site's is that within a sphere whose radius is about 0.4 of its atom's shortest bond.", "A label such as O2 counts that element's sites, in the structure's order.", "In our tests on oxides, the gap in r²SCAN with a U missed measured ones by 0.5 eV on average, and was about as often too wide as too narrow."], "caution": "Some of these results are doubtful; see the notes after them.", "values": {"magnetic_order": "antiferromagnetic", "kind_of_order_is_decided_in_this_method": false, "net_moment_μB_per_formula_unit": 0.0, "site_moments_μB": {"Fe": [3.41, -3.41], "O2": [0.05, -0.05], "O3": [0.03, -0.03]}, "list_of_orders": [{"order": "spins opposed in none of the Fe–Fe pairs at 3.26 Å, half at 3.54 Å and none at 7.14 Å", "energy_meV_per_magnetic_atom": -0.7}, {"order": "spins opposed in none of the Fe–Fe pairs at 3.26 Å, all at 3.54 Å and all at 7.14 Å", "energy_meV_per_magnetic_atom": -0.5}, {"order": "spins opposed in none of the Fe–Fe pairs at 3.26 Å, half at 3.54 Å and all at 7.14 Å", "energy_meV_per_magnetic_atom": -0.4}, {"order": "the ground state's order (spins opposed in none of the Fe–Fe pairs at 3.26 Å, all at 3.54 Å and none at 7.14 Å)", "energy_meV_per_magnetic_atom": -0.4}, {"order": "parallel spins", "energy_meV_per_magnetic_atom": 0}, {"order": "spins opposed in all of the Fe–Fe pairs at 3.26 Å, all at 3.54 Å and none at 7.14 Å", "energy_meV_per_magnetic_atom": 0.2}]}, "structure": {"cell": {"a": 7.137, "b": 10.544, "c": 5.499, "beta": 98.02}, "sites": [["Fe", "4e", 0.0178, 0.1445, 0.1064], ["Al", "4e", 0.3579, 0.174, 0.5534], ["P", "4e", 0.2218, 0.5975, 0.9316], ["O", "4e", 0.0878, 0.68, 0.0595], ["O", "4e", 0.1205, 0.5492, 0.6829], ["O", "4e", 0.2689, 0.2222, 0.2556], ["O", "4e", 0.284, 0.0172, 0.596], ["O", "4e", 0.3953, 0.6758, 0.8898]], "relaxed_in": "r²SCAN+U (U = 2.5 eV on Fe)", "starting_structure": "a calculated one from the Materials Project"}, "ground_state": {"method": "r²SCAN+U", "program": "dft", "energy_above_hull_meV_per_atom": 0}, "notes_on_the_results": {"notes": ["By their coarse meshes of k-points, the list's energies can be several meV off.", "The lowest orders that were compared lie within 1 meV per magnetic atom of each other, so in this method the crystal would order only below about 10 K, if at all, unless other pairs of spins couple more strongly.", "The magnetic order is undecided, since the lowest states are too close to rank with confidence. One of them has a net moment of 4.0 μB per formula unit, and the values are for another. Spins are parallel out to 3.26 Å, and opposed in all of the Fe–Fe pairs at 3.54 Å. The spins form (010) layers 2.2 to 3.0 Å apart, two up and two down.", "This is the lowest state found from 14 collinear starts. The list's distances and energies, per Fe, are from rougher runs with fewer k-points, on the structure relaxed from parallel spins. With the full k-points, and relaxed only where that promised a gain, this state lies 0.4 meV per Fe below parallel spins. Relaxing this order promised next to no gain, so its structure is the one to which the parallel start relaxed. The order that is lowest in the list has no final run to set against this one, so the pattern of the opposed spins is in doubt. The gap depends on the order: in r²SCAN+U and on the same k-points, another state, with a net moment of 4.0 μB per formula unit, has a gap that is 0.15 eV narrower. The list leaves out further states, from −0.1 up.", "The electrons with a U may settle in several states, and this is the lowest that a search found in this cell."]}}